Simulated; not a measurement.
{"formula": "Tl2InAlTe4", "space_group": "C2", "property": "electric field gradients and quadrupole couplings", "method": {"name": "r²SCAN+rVV10", "program": "dft", "known_error": "In our tests on 74 crystals, 83 quadrupole couplings of various elements lay typically 10% from the measured ones, and within 25% four times in five, though small ones can be far off."}, "notes": ["The gradients are for atoms at rest. Vzz is the tensor's principal value of largest size. A coupling is the size of eQVzz/h, for the isotope's tabulated quadrupole moment Q (Stone, IAEA, INDC(NDS)-0833, 2021). A site's number counts its element's sites in the structure's order.", "Spin–orbit coupling is left out, which can move the gradients at and beside Tl, In and Te. In our tests it moved some heavy elements' by next to nothing, and Bi's in Bi₂Se₃ by over half.", "We haven't compared a gradient at Tl1 and Tl2 with measurement, so the known error doesn't cover it.", "The remaining notes are on the crystal's structure and ground state.", "The gap in r²SCAN+rVV10 is typically 20 to 30% too narrow, by our tests.", "With spin–orbit coupling a gap in r²SCAN+rVV10 is usually too narrow, so it needn't be nearer the real one than the gap without."], "caution": "Some of these results are doubtful; see the notes after them.", "structure": {"cell": {"a": 9.662, "b": 10.08, "c": 7.509, "beta": 129.27}, "sites": [["Tl", "2a", 0, 0, 0], ["Tl", "2b", 0, 0.2535, 0.5], ["In", "2a", 0, 0.4201, 0], ["Al", "2b", 0, 0.67, 0.5], ["Te", "4c", 0.1994, 0.5339, 0.4401], ["Te", "4c", 0.2153, 0.774, 0.916]], "relaxed_in": "r²SCAN+rVV10", "starting_structure": "a calculated one from the Alexandria database"}, "values": {"sites": {"Tl1": {"Vzz_1e21_V_per_m2": -4.71, "asymmetry": 0.36}, "Tl2": {"Vzz_1e21_V_per_m2": 3.36, "asymmetry": 0.98}, "In": {"Vzz_1e21_V_per_m2": 5.57, "asymmetry": 0.67, "isotope": "115In", "quadrupole_coupling_size_MHz": 104, "highest_NQR_line_MHz": 16.7}, "Al": {"Vzz_1e21_V_per_m2": 1.32, "asymmetry": 0.48, "Vzz_axis": "along b", "isotope": "27Al", "quadrupole_coupling_size_MHz": 4.67, "highest_NQR_line_MHz": 1.34}, "Te1": {"Vzz_1e21_V_per_m2": 26.7, "asymmetry": 0.85}, "Te2": {"Vzz_1e21_V_per_m2": -25.3, "asymmetry": 0.92}}}, "ground_state": {"method": "r²SCAN+rVV10", "program": "dft", "energy_above_hull_meV_per_atom": 79, "magnetic_order": "none"}, "notes_on_the_results": {"notes": ["By Löwdin's projections, Al's p orbital along the axis of Vzz holds 0.58 electrons, and the two across it 0.63 each on average. These counts move charge from anions to cations, so they compare only between sites with like neighbours, and to about 0.03 electron. In our tests an imbalance of under 0.2 electron followed the gradient poorly.", "Where the asymmetry is near 1, Vzz's sign and axis say little."]}, "run_times": {"this_property": ["r²SCAN+rVV10 single point with electric field gradients (8 atoms, 128 k-points): 43 s on 4 vCPUs (Intel Xeon).", "r²SCAN+rVV10 single point (8 atoms, 128 k-points): 47 s on 4 vCPUs (Intel Xeon).", "Together these used 6.0 vCPU-minutes."]}}